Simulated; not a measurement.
{"formula": "HgCdTe2", "space_group": "P3m1", "property": "second-order optical susceptibility", "method": {"name": "r²SCAN perturbation theory to third order, for the electrons at low frequency with the ions held, on the structure from r²SCAN+rVV10", "program": "The DFT code, with our own scripts for the figures over directions", "known_error": "The error of these figures isn't known, since our tests against measurement counted no such run."}, "notes": ["The response has local fields but no excitons, and keeps r²SCAN's own gap, which is about 0.2 eV on its k-mesh, though a mesh can miss the band edges.", "The remaining notes are on the crystal's structure and ground state.", "With spin–orbit coupling a gap in r²SCAN+rVV10 is usually too narrow, so it needn't be nearer the real one than the gap without."], "caution": "Some of these results are doubtful; see the notes after them.", "values": {"powder_d_pm_per_V": null, "largest_d_with_pump_and_harmonic_polarised_alike_pm_per_V": null}, "structure": {"cell": {"a": 4.606, "c": 7.556}, "sites": [["Hg", "1a", 0, 0, 0], ["Cd", "1b", "1/3", "2/3", 0.4985], ["Te", "1a", 0, 0, 0.3747], ["Te", "1b", "1/3", "2/3", 0.8731]], "relaxed_in": "r²SCAN+rVV10", "starting_structure": "a calculated one from the Open Quantum Materials Database"}, "ground_state": {"method": "r²SCAN+rVV10", "program": "dft", "energy_above_hull_meV_per_atom": 9, "magnetic_order": "none"}, "notes_on_the_results": {"notes": ["This run failed a check, so its figures are only in these notes, as calculated, and aren't given as values. In r²SCAN+rVV10 the gap is only 0.21 eV, under our limit of 0.3 eV, below which a response of third order may be far off. In r²SCAN+rVV10 the least direct gap is only 0.21 eV, under our limit of 0.7 eV, below which a response of third order depends strongly on the gap, and may not be converged.", "d = χ⁽²⁾/2 in pm/V, with x along a and z along c: d₃₃ = +501, d₃₁ = +169, d₂₂ = +101, and symmetry gives the rest.", "Kurtz and Perry's root mean square over orientations, as for a powder, is 314 pm/V. With the pump and its harmonic polarised alike, d reaches 501 pm/V, along c.", "The electrons' refractive index at low frequency is 3.314 for light polarised across c and 3.157 along it. Miller's ratio, the powder's d over the cube of the mean susceptibility of 9.64, is 0.350 pm/V. The run bounds its own numerical error at 1.44 pm/V in an entry of d.", "Spin–orbit coupling, which this response leaves out, closes the crystal's calculated gap, and if it closes the real one these values don't hold.", "The remaining notes are on the crystal's structure and ground state.", "In r²SCAN+rVV10, a gap as narrow as this crystal's is often half the real one, or less."]}, "run_times": {"this_property": ["r²SCAN DFPT Raman tensors and χ⁽²⁾ with their ground state (4 atoms, 75 k-points, 600-point k-mesh for the density and further k-points of its own for the field's response): 7.5 min on 16 vCPUs (AMD EPYC)."]}}